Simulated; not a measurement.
{"formula": "Cs2Ce2PuSe6", "space_group": "C2/m", "property": "magnetic ground state among collinear orders", "method": {"name": "r²SCAN+rVV10", "program": "dft", "known_error": "On compounds of Ce, Yb and the actinides in our tests, it told rightly whether a magnet has a net moment or is an antiferromagnet in 29 of 41, and gave moments to 30 of 43 that have no magnetic order."}, "notes": ["The moments are spins alone, and a site's is that within a sphere whose radius is about 0.4 of its atom's shortest bond.", "A label such as Se1 counts that element's sites, in the structure's order.", "The values with spin–orbit coupling rest on a further run, with no atom moved and the spins started along c. All the others leave it out. A small change in Ce's spin doesn't show that the coupling matters little.", "r²SCAN leaves the 4f electron of trivalent Ce at the Fermi level, which can make an insulator a metal. A partly filled 4f shell has several states in r²SCAN, and a calculation can end in one that is up to 0.1 eV per atom above the lowest.", "A partly filled 5f shell has several states in r²SCAN, and a calculation can end in one that is up to 0.1 eV per atom above the lowest, with another gap and another ranking of the magnetic orders.", "The moments on plutonium are the spins alone, without the orbital moment, which opposes the spin and is usually as large or larger. The real moments on plutonium, and their order, may be quite different, or they may vanish. With five 5f electrons plutonium's real moment is about 1 μB at most, and with six it is zero, so a larger spin here doesn't mean a larger real moment.", "r²SCAN+rVV10 can give a metal moments that are too large, or that the real one lacks, and can choose the wrong order.", "The moment on Ce is the spin alone, without the orbital moment, which opposes the spin and is usually larger."], "caution": "Some of these results are doubtful; see the notes after them.", "structure": {"cell": {"a": 7.423, "b": 12.85, "c": 8.781, "beta": 106.5}, "sites": [["Cs", "4g", 0, 0.1679, 0], ["Ce", "4h", 0, 0.3344, 0.5], ["Pu", "2c", 0, 0, 0.5], ["Se", "4i", 0.2676, 0, 0.3143], ["Se", "8j", 0.2254, 0.1657, 0.6838]], "relaxed_in": "r²SCAN+rVV10", "starting_structure": "a calculated one from the Alexandria database"}, "values": {"magnetic_order": "antiferromagnetic", "kind_of_order_is_decided_in_this_method": true, "net_moment_μB_per_formula_unit": 0.0, "site_moments_μB": {"Ce": [0.73, -0.73], "Pu": [4.6, -4.6], "Se1": [0.05, -0.05], "Se2": [0.05, -0.05]}, "with_spin_orbit": {"sizes_of_spin_moments_μB": {"Ce": 0.75, "Pu": 4.36}}, "without_it_on_the_same_k_points": {"sizes_of_spin_moments_μB": {"Ce": 0.71, "Pu": 4.62}}, "list_of_orders": [{"order": "the ground state's order (spins opposed in none of the Pu–Pu pairs at 7.40 Å, none at 7.43 Å, none of the Ce–Ce pairs at 4.28 Å, none of the Ce–Pu pairs at 4.28 Å, none at 4.30 Å and all at 8.77 Å)", "energy_meV_per_magnetic_atom": -11.3}, {"order": "spins opposed in all of the Pu–Pu pairs at 7.40 Å, half at 7.43 Å, 2/3 of the Ce–Ce pairs at 4.28 Å, half of the Ce–Pu pairs at 4.28 Å, none at 4.30 Å and half at 8.77 Å", "energy_meV_per_magnetic_atom": -8.7}, {"order": "spins opposed in none of the Pu–Pu pairs at 7.40 Å, all at 7.43 Å, 2/3 of the Ce–Ce pairs at 4.28 Å, none of the Ce–Pu pairs at 4.28 Å, all at 4.30 Å and none at 8.77 Å", "energy_meV_per_magnetic_atom": -8.1}, {"order": "Ce opposed to Pu (spins opposed in none of the Pu–Pu pairs at 7.40 Å, none at 7.43 Å, none of the Ce–Ce pairs at 4.28 Å, all of the Ce–Pu pairs at 4.28 Å, all at 4.30 Å and all at 8.77 Å)", "energy_meV_per_magnetic_atom": 0}]}, "ground_state": {"method": "r²SCAN+rVV10", "program": "dft", "energy_above_hull_meV_per_atom": 19}, "notes_on_the_results": {"notes": ["By their coarse meshes of k-points, the list's energies can be several meV off.", "Pu spins are parallel out to 7.42 Å, and opposed in all of the Pu–Pu pairs at 8.78 Å and in all at 9.76 Å. Ce spins are parallel out to 8.59 Å, and opposed in all of the Ce–Ce pairs at 8.78 Å and in all at 9.76 Å. The spins form alternating (001) layers, 8.4 Å apart.", "This is the lowest state found from 11 collinear starts. The list's distances and energies, per Ce or Pu atom, are from rougher runs with fewer k-points, on the structure relaxed from parallel spins. With the two compared states relaxed and with the full k-points, this state lies 13.8 meV per Ce or Pu atom below the state that parallel spins led to. Some spins of a parallel start turned over by themselves, so there is no relaxed parallel state to compare with. The list leaves out further states, from −8.0 up.", "The ground state's Fermi level lies less than 0.1 eV below a gap of about 0.6 eV, with 2 holes between them for every 22 atoms. r²SCAN puts the filled 5f levels of plutonium too high and the empty ones too low, which can close a gap.", "Spin–orbit coupling takes the ground state's density of states at the Fermi level from 1.23 to 1.60 per eV per atom. So large a change may come from a sharp peak, and is then unreliable."]}}